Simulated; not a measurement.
{"formula": "Fe5Si3O12", "space_group": "Cc", "property": "effective masses", "method": {"name": "r²SCAN+U without spin–orbit coupling or phonons, as the bare bands' conductivity masses, averaged over each edge's carriers at 300 K", "program": "The DFT code and BoltzTraP2 26.3.1"}, "notes": ["A carrier's mass is the harmonic mean over directions.", "The distance to the next band is the least at one k-point, among the states within 0.1 eV of the edge.", "The masses are averaged over magnetic domains.", "A density-of-states mass is that of one band with both spins which would hold as many carriers.", "The moments are held in their order, which a real crystal may have lost at 300 K. Another order, even of nearly the same energy, can halve or double a heavy mass.", "Values are capped at 50 mₑ. A heavier mass is only rough, and the interpolation's noise can make it far too light.", "These masses can depend strongly on the U, and with the same U two codes differed by a quarter in one of our tests. Real carriers in such a crystal may hop as small polarons, which are left out.", "Coordinates of k are in the reciprocal axes of the conventional cell.", "The remaining notes are on the crystal's structure and ground state.", "The crystal's structure is within 0.1 Å of space group R-3c.", "In our tests on oxides, the gap in r²SCAN with a U missed measured ones by 0.5 eV on average, and was about as often too wide as too narrow.", "r²SCAN+U can choose the wrong magnetic order, or give one to a crystal that really has none.", "With a U, an order of the d orbitals can distort a crystal far more than it really does."], "caution": "Some of these results are doubtful; see the notes after them.", "values": {"electron_mass_mₑ": 16, "electron_masses_by_direction_mₑ": {"along b": 13, "at 9° from a": 16, "at 9° from the normal to the ab plane": 21}, "electron_density_of_states_mass_mₑ": 6.3, "effective_density_of_conduction_states_at_300_K_per_cm3": 3.9e+20, "conduction_bottom_at": "Γ", "distance_to_the_next_conduction_band_of_its_spin_eV": 0.0, "distance_to_the_conduction_bottom_of_the_other_spin_eV": 0.05, "hole_mass_mₑ": 35, "hole_masses_by_direction_mₑ": {"along b": 18, "along a": 35, "normal to the ab plane": "over 50"}, "hole_density_of_states_mass_mₑ": 14, "effective_density_of_valence_states_at_300_K_per_cm3": 1.4e+21, "valence_top_at": "zone-boundary point k = (0, 1, 0)", "distance_to_the_next_valence_band_of_its_spin_eV": 0.01, "distance_to_the_valence_top_of_the_other_spin_eV": 0.05}, "structure": {"cell": {"a": 11.749, "b": 16.626, "c": 10.156, "beta": 125.18}, "sites": [["Fe", "4a", 0, 0.0005, 0], ["Fe", "4a", 0, 0.1262, 0.7489], ["Fe", "4a", 0.0018, 0.3731, 0.253], ["Fe", "4a", 0.0626, 0.314, 0.6226], ["Fe", "4a", 0.19, 0.0632, 0.3768], ["Fe", "4a", 0.2509, 0.2501, 0.9999], ["Fe", "4a", 0.2519, 0.2495, 0.5013], ["Fe", "4a", 0.3112, 0.437, 0.6244], ["Fe", "4a", 0.4421, 0.1868, 0.3762], ["Fe", "4a", 0.4998, 0.0007, 0.5002], ["Si", "4a", 0.0613, 0.1877, 0.1251], ["Si", "4a", 0.1888, 0.4367, 0.8766], ["Si", "4a", 0.2495, 0.3759, 0.2489], ["Si", "4a", 0.2506, 0.1236, 0.7497], ["Si", "4a", 0.311, 0.0633, 0.1244], ["Si", "4a", 0.4402, 0.3133, 0.8775], ["O", "4a", 0.0016, 0.0976, 0.1177], ["O", "4a", 0.0506, 0.2588, 0.4158], ["O", "4a", 0.0838, 0.208, 0.9837], ["O", "4a", 0.0867, 0.3939, 0.1019], ["O", "4a", 0.1164, 0.4915, 0.4148], ["O", "4a", 0.1355, 0.3458, 0.8781], ["O", "4a", 0.1446, 0.0493, 0.7131], ["O", "4a", 0.1463, 0.0482, 0.9808], ["O", "4a", 0.1472, 0.4382, 0.6924], ["O", "4a", 0.1805, 0.1963, 0.7892], ["O", "4a", 0.2061, 0.1878, 0.3068], ["O", "4a", 0.2308, 0.3542, 0.3928], ["O", "4a", 0.2675, 0.1443, 0.6042], ["O", "4a", 0.2967, 0.3124, 0.6946], ["O", "4a", 0.322, 0.304, 0.211], ["O", "4a", 0.3504, 0.0613, 0.3074], ["O", "4a", 0.3535, 0.4528, 0.0191], ["O", "4a", 0.3544, 0.4509, 0.2865], ["O", "4a", 0.3653, 0.154, 0.1231], ["O", "4a", 0.3843, 0.0084, 0.5872], ["O", "4a", 0.4139, 0.1048, 0.8947], ["O", "4a", 0.417, 0.2945, 0.0187], ["O", "4a", 0.4536, 0.2399, 0.5934], ["O", "4a", 0.4985, 0.4035, 0.8822]], "relaxed_in": "r²SCAN+U (U = 2.5 eV on Fe)", "starting_structure": "a calculated one from the Materials Project"}, "ground_state": {"method": "r²SCAN+U", "program": "dft", "energy_above_hull_meV_per_atom": 42, "magnetic_order": "ferrimagnetic"}, "notes_on_the_results": {"notes": ["Holes, whose edge lies at the zone-boundary point k = (0, 1, 0): 17.9 mₑ along b, 35.2 along a and 1100 normal to the ab plane, with a harmonic mean of 35.2. Their density-of-states mass, that of one band with both spins which would hold as many carriers as all their valleys do, is 14.3 mₑ. At the edge's own wavevector, the next band of its spin lies 0.02 eV lower. Among the states within 0.1 eV of the edge, that vertical distance falls to about 0.01 eV. The other spin's edge lies about 0.05 eV lower.", "The remaining notes are on the crystal's structure and ground state.", "The crystal's relaxation began in space group Ia-3d with 80 atoms in the primitive cell, and didn't keep that symmetry."], "on_the_method": {"known_error": "We have no test on magnets or on bands as narrow as its electrons' and holes', whose masses depend strongly on the functional and the U, and whose real carriers often hop as small polarons."}}, "run_times": {"this_property": ["r²SCAN+U single point with band energies, 10 runs (80 atoms, 60 k-points, spin-polarised): from 3.6 min (bands at 1 k-point) to 15 min (bands at 104 k-points) on 16 vCPUs (AMD EPYC), summing to 92 min.", "BoltzTraP2, band interpolation and Boltzmann transport (80 atoms, 36 bands, 248 irreducible k-points): 7 s on 4 vCPUs (AMD EPYC).", "Together these used 24 vCPU-hours."]}}